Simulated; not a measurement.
{"formula": "RbSiH3", "space_group": "P2_1/m", "property": "elastic stiffness", "method": {"name": "r²SCAN, from the stresses under strains of about 1% with the atoms relaxed, at 0 K", "program": "dft", "known_error": "In our tests of r²SCAN on semiconductors and insulators without moments, the bulk modulus was typically 6% from the measured one (167 crystals), and the shear modulus 4%, mostly too high (57)."}, "notes": ["The constants are the independent ones, in Voigt's notation, with x along a and y in the plane of a and b.", "The first three moduli are a polycrystal's, as Hill's means of Reuss's and Voigt's bounds, and they give the sound speeds and the Debye temperature. The hydrostatic bulk modulus is a single crystal's, in the limit of zero pressure. The minimum conductivity is Cahill's estimate of what vibrations alone would carry in the same solid fully disordered, at high temperature, and isn't the crystal's.", "An elastically stable crystal can still have unstable vibrations.", "The remaining notes are on the crystal's structure and ground state.", "The gap in r²SCAN is typically 20 to 30% too narrow, by our tests."], "structure": {"cell": {"a": 4.946, "b": 5.512, "c": 7.106, "beta": 109.05}, "sites": [["Rb", "2e", 0.1119, 0.25, 0.2481], ["Si", "2e", 0.4293, 0.25, 0.8165], ["H", "2e", 0.131, 0.25, 0.838], ["H", "4f", 0.3535, 0.0463, 0.6589]], "relaxed_in": "r²SCAN", "starting_structure": "a calculated one from the Open Quantum Materials Database"}, "values": {"bulk_modulus_GPa": 11.8, "shear_modulus_GPa": 7.4, "young_modulus_GPa": 18.4, "poisson_ratio": 0.24, "elastically_stable": true, "elastic_constants_GPa": {"C11": 22.4, "C12": 11.2, "C13": 3.6, "C22": 20.1, "C23": 3.6, "C33": 27.6, "C44": 5.2, "C55": 5.8, "C66": 12.0, "C15": -0.2, "C25": 0.6, "C35": 1.3, "C46": 0.8}, "density_g_per_cm3": 2.11, "hydrostatic_bulk_modulus_GPa": 11.8, "bulk_modulus_bounds_GPa": [11.8, 11.9], "shear_modulus_bounds_GPa": [6.8, 8.0], "universal_anisotropy_index": 0.92, "bulk_over_shear_modulus": 1.59, "young_moduli_along_x_y_z_GPa": [16.0, 14.3, 26.5], "linear_compressibilities_along_x_y_z_per_TPa": [24.2, 31.3, 29.4], "longitudinal_sound_speed_km_per_s": 3.21, "transverse_sound_speed_km_per_s": 1.87, "mean_sound_speed_km_per_s": 2.08, "debye_temperature_K": 235, "minimum_lattice_thermal_conductivity_W_per_m_K": 0.56}, "ground_state": {"method": "r²SCAN", "program": "dft", "energy_above_hull_meV_per_atom": 42, "magnetic_order": "none"}, "run_times": {"this_property": ["r²SCAN relaxation in a fixed cell for the elastic constants, 9 runs (10 atoms, 96 k-points): from 6 s (1 step) to 10 s (5 steps) on 16 vCPUs (AMD EPYC), summing to 71 s."]}}